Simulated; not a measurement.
{"formula": "Y2Rh5Zn2Ga", "space_group": "P4/mbm", "property": "relaxed structure and formation energy", "method": {"name": "r²SCAN", "program": "dft", "known_error": "On alloys and other crystals with few anions or none in our tests, it missed measured formation enthalpies by 0.05 eV per atom and volumes by 1.5% on average. Its competing phases and elements may have used any of our builds. Put on one zero, their energies agreed within 0.13 meV per atom in nine of ten, but about one magnetic run in fifty ended in another state."}, "notes": ["A learned potential took the relaxation's first steps, and DFT finished it. No distortion of lower symmetry was looked for, except any that an order of spins or orbitals brings, so the crystal may be unstable against one.", "The hull is built from a list of measured and predicted phases of these elements, in the same method. Most of those were relaxed by a learned potential and then loosely by DFT, which in a few left the potential's cell as it was.", "In our tests the cohesive energies of 22 transition metals missed by 0.4 eV per atom on average, and a compound carries its elements' errors in proportion.", "The states at the Fermi level are averaged over about 0.1 eV.", "A label such as Rh1 counts that element's sites, in the structure's order.", "The formation energy is relative to hcp Y (ferromagnetic in r²SCAN, unlike the real metal; the moments lower that metal by about 40 meV per Y atom), fcc Rh, hcp Zn and α-Ga.", "Our list of phases has no other structure of this formula, so none was compared."], "values": {"formation_energy_eV_per_atom": -0.664, "energy_above_hull_meV_per_atom": 69, "cohesive_energy_eV_per_atom": 4.79, "band_gap_eV": 0.0, "states_at_fermi_level_per_eV_per_atom": 0.53, "unenhanced_sommerfeld_coefficient_mJ_per_K2_per_mol_of_atoms": 1.25, "density_g_per_cm3": 9.14, "volume_Å3_per_atom": 16.23, "magnetic_order": "none", "dimensions_of_bonding": 3, "is_polar": false, "nearest_neighbours_Å": {"Rh–Zn": 2.46, "Rh–Ga": 2.67, "Y–Zn": 2.72}, "neighbours": {"Y": "3 Zn (1 at 2.72 and 2 at 2.91 Å), 10 Rh (2 at 2.94, 4 at 3.08 and 4 at 3.14 Å) and 2 Y at 3.52 Å", "Rh1": "4 Zn at 2.46 Å, 4 Y at 2.94 Å and 4 Rh at 2.96 Å", "Rh2": "2 Zn at 2.50 Å, 2 Ga at 2.67 Å, 3 Rh (2 at 2.84 and 1 at 2.96 Å) and 4 Y (2 at 3.08 and 2 at 3.14 Å)", "Zn": "6 Rh (2 at 2.46 and 4 at 2.50 Å) and 3 Y (1 at 2.72 and 2 at 2.91 Å)", "Ga": "8 Rh at 2.67 Å [distorted cube]"}, "shortest_distances_of_other_pairs_Å": {"Zn–Zn": 3.43, "Ga–Ga": 3.52, "Y–Ga": 3.55, "Zn–Ga": 3.79}, "lowest_mixture_of_other_formulas": [{"formula": "Y2Rh3Zn", "space_group": "R-3m", "share_of_atoms": 0.6, "formation_energy_eV_per_atom": -0.77, "structure_is_by_analogy": true}, {"formula": "Rh2ZnGa", "space_group": "Fm-3m", "share_of_atoms": 0.4, "formation_energy_eV_per_atom": -0.676, "structure_is_from": "the Materials Project"}], "energy_above_that_mixture_meV_per_atom": 69}, "structure": {"cell": {"a": 9.599, "c": 3.522}, "sites": [["Y", "4g", 0.1732, 0.6732, 0], ["Rh", "2c", 0, 0.5, 0.5], ["Rh", "8j", 0.0647, 0.1987, 0.5], ["Zn", "4g", 0.3735, 0.8735, 0], ["Ga", "2a", 0, 0, 0]], "relaxed_in": "r²SCAN", "before_relaxation": {"source": "a calculated one from the Alexandria database", "space_group": "P4/mbm", "cell": {"a": 9.687, "c": 3.562}, "sites": [["Y", "4g", 0.1729, 0.6729, 0], ["Rh", "2c", 0, 0.5, 0.5], ["Rh", "8j", 0.0645, 0.1986, 0.5], ["Zn", "4g", 0.3735, 0.8735, 0], ["Ga", "2a", 0, 0, 0]]}}, "notes_on_the_results": {"notes": ["No lower state came from starting with parallel or opposed spins."]}, "run_times": {"relaxation_and_ground_state": ["The learned potential PET-MAD, first guess at the structure, which DFT may not use (20 atoms): 10 s on 4 vCPUs (AMD EPYC).", "r²SCAN single point, 5 runs (20 atoms): from 32 s (108 k-points, light settings) to 78 s (108 k-points, spin-polarised, light settings) on 4 vCPUs (Intel Xeon), summing to 4.1 min.", "r²SCAN single point, 7 runs: from 13 s (20 atoms, 288 k-points) to 31 s (20 atoms, 108 k-points, spin-polarised, light settings) on 16 vCPUs (Intel Xeon), summing to 2.2 min.", "r²SCAN relaxation, 2 runs (20 atoms): 19 s (112 k-points, 5 steps) and 34 s (288 k-points, 6 steps) on 16 vCPUs (Intel Xeon).", "r²SCAN single point with band energies (20 atoms, 144 k-points, bands at 84 k-points): 31 s on 16 vCPUs (Intel Xeon).", "Together these used 75 vCPU-minutes."]}}